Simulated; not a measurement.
{"formula": "VB3", "space_group": "R-3m", "property": "surface energy and work function", "of": {"face": "(1 0 -1 4)", "termination": "B, with V at 0.24 Å, B at 0.46 Å and B at 0.65 Å beneath it as cut"}, "method": {"name": "r²SCAN on a slab", "program": "dft", "known_error": "In our r²SCAN tests, work functions were 0.2 eV too low on average and up to 0.7 (37 faces of 16 crystals), and five elements' mean surface energies within 21% of measurement; compounds' are untested."}, "notes": ["The surface stress is rough: in our test on one face of a metal, it went from 0.8 to 1.9 N/m with the mesh and the thickness.", "The slab is bare and stoichiometric. A learned potential (PET-OMat) chose its cut and starting positions, from which r²SCAN relaxed it. A reconstruction may have been missed, and no other thickness was tried."], "caution": "The crystal's structure or ground state is in some doubt; see the notes after the results.", "values": {"surface_energy_J_per_m2": 2.81, "work_function_eV": 5.26, "tensile_surface_stress_averaged_over_directions_N_per_m": 2.0, "outer_atoms_move_out_from_slab_middle_A": {"B": -0.12}}, "structure": {"cell": {"a": 2.934, "c": 24.955}, "sites": [["V", "6c", 0, 0, 0.0603], ["B", "6c", 0, 0, 0.1461], ["B", "6c", 0, 0, 0.215], ["B", "6c", 0, 0, 0.334]], "relaxed_in": "r²SCAN", "starting_structure": "a calculated one from the Open Quantum Materials Database", "slab": {"atoms": 40, "thickness_A": 11.8, "surface_cell": {"a": 2.93, "b": 8.98, "gamma": 90.0}}}, "ground_state": {"method": "r²SCAN", "program": "dft", "energy_above_hull_meV_per_atom": 51, "magnetic_order": "none"}, "notes_on_the_results": {"notes": ["The cut breaks 30.4 V–B (2.23 to 2.28 Å), 19.0 V–V (2.93 to 3.01 Å) and 15.2 B–B (1.69 to 1.98 Å) bonds per nm², for the two new faces together.", "The remaining notes are on the crystal's structure and ground state.", "Another structure of this formula, one from OQMD in space group C2/m, lies 16 meV per atom below the crystal."]}, "run_times": {"this_property": ["The learned potential PET-OMat, first guess at the structure, which DFT may not use (8 atoms): 14 s on 4 vCPUs (AMD EPYC).", "The learned potential PET-OMat, screening and relaxations of candidate slabs, 3 runs (at most 112 atoms): from 46 s (1 face) to 4.9 min (13 faces) on 16 vCPUs (AMD EPYC), summing to 7.0 min.", "r²SCAN relaxation in a fixed cell, 3 runs (cell with vacuum): from 6 s (16 atoms, 169 k-points, 7 steps) to 46 s (40 atoms, 65 k-points, 6 steps) on 16 vCPUs (AMD EPYC), summing to 76 s.", "r²SCAN single point, 4 runs: from 12 s (8 atoms, 3,724 k-points) to 41 s (40 atoms, 133 k-points, cell with vacuum) on 16 vCPUs (AMD EPYC), summing to 1.8 min.", "r²SCAN single point, 2 runs: 24 s (8 atoms, 2,888 k-points) and 25 s (16 atoms, 361 k-points, cell with vacuum) on 4 vCPUs.", "Together these used 2.7 vCPU-hours.", "These runs were for 3 cuts of its faces together."]}}